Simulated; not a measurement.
{"formula": "Pb(NH3)2Br2", "space_group": "C2/m", "property": "spin–orbit splittings at the band edges", "method": {"name": "r²SCAN with spin–orbit coupling", "program": "dft", "known_error": "In our tests on 11 semiconductors with no atom heavier than tellurium, r²SCAN's split-off energies were typically 5% under the measured ones (in Carrier and Wei, arXiv:cond-mat/0403409), while its gaps are usually too narrow, and its spin splittings have had only one test against measurement (Sakano et al., arXiv:1205.3005)."}, "notes": ["The bands, and so the gap, were made self-consistent with spin–orbit coupling, with no atom moved.", "The crystal has an inversion, which with time reversal keeps every level twofold, so no band's spins are split.", "Coordinates of k are in the reciprocal axes of the conventional cell.", "The remaining notes are on the crystal's structure and ground state.", "Without spin–orbit coupling, the gap in r²SCAN+rVV10 of a halide of Tl or Pb is typically about 10% too narrow.", "With spin–orbit coupling a gap in r²SCAN+rVV10 is usually too narrow, so it needn't be nearer the real one than the gap without."], "values": {"r²SCAN_gap_without_the_coupling_eV": 3.48, "r²SCAN_gap_with_the_coupling_eV": 3.03, "valence_top_at": "near k = (0.97, 0.36, 0)", "conduction_bottom_at": "zone-boundary point k = (1, 0, 0)", "valence_spin_splitting_meV": 0, "valence_spin_splitting_coefficient_α_eV_Å": 0, "conduction_spin_splitting_meV": 0, "conduction_spin_splitting_coefficient_α_eV_Å": 0}, "structure": {"cell": {"a": 13.657, "b": 4.434, "c": 6.071, "beta": 97.42}, "sites": [["Pb", "2a", 0, 0, 0], ["N", "4i", 0.1381, 0, 0.349], ["H", "4i", 0.2048, 0, 0.2908], ["H", "8j", 0.1353, 0.1832, 0.449], ["Br", "4i", 0.3835, 0, 0.1882]], "relaxed_in": "r²SCAN+rVV10", "starting_structure": "a guess, made by putting other elements into another crystal's structure, and relaxing or resizing it with learned potentials"}, "ground_state": {"method": "r²SCAN+rVV10", "program": "dft", "energy_above_hull_meV_per_atom": 0, "magnetic_order": "none"}, "notes_on_the_results": {"notes": ["Without the coupling, the conduction edge at the zone-boundary point k = (1, 0, 0) has three levels within 1.38 eV. With it, the second pair of levels there lies 1.47 eV higher than the first, and the third 2.09 eV higher. The closest fit to one threefold level has a split-off energy of 1.32 eV. That doesn't count as a value, since levels so far apart may be unrelated, and fit by chance.", "Without the coupling, the valence edge isn't a threefold level that lies clear of the other bands, so it gets no split-off energy."]}, "run_times": {"this_property": ["r²SCAN single point, 2 runs (11 atoms): 5 s (50 k-points) and 10 s (240 k-points) on 4 vCPUs (AMD EPYC).", "r²SCAN single point with band energies (11 atoms, 50 k-points, bands at 103 k-points): 12 s on 16 vCPUs (Intel Xeon).", "r²SCAN single point with band energies (11 atoms, 50 k-points, bands at 36 k-points): 7 s on 4 vCPUs (AMD EPYC).", "r²SCAN+SOC single point with band energies (11 atoms, 50 k-points, with a search for the band edges over many further k-points): 7 s on 16 vCPUs (AMD EPYC).", "Together these used 6.5 vCPU-minutes."]}}